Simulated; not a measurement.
{"formula": "HfNb3Sn2C2", "space_group": "P3m1", "property": "relaxed structure and formation energy", "method": {"name": "r²SCAN", "program": "dft", "known_error": "On alloys and other crystals with few anions or none in our tests, it missed measured formation enthalpies by 0.05 eV per atom and volumes by 1.5% on average. Its competing phases and elements may have used any of our builds. Put on one zero, their energies agreed within 0.13 meV per atom in nine of ten, but about one magnetic run in fifty ended in another state."}, "notes": ["A learned potential took the relaxation's first steps, and DFT finished it. No distortion of lower symmetry was looked for, except any that an order of spins or orbitals brings, so the crystal may be unstable against one.", "The values with spin–orbit coupling rest on a further run, with no atom moved. All the others leave it out.", "The hull is built from a list of measured and predicted phases of these elements, in the same method. Most of those were relaxed by a learned potential and then loosely by DFT, which in a few left the potential's cell as it was.", "In our tests the cohesive energies of 22 transition metals missed by 0.4 eV per atom on average, and a compound carries its elements' errors in proportion.", "The states at the Fermi level are averaged over about 0.1 eV.", "A label such as Nb1 counts that element's sites, in the structure's order.", "Our list of phases has no other structure of this formula, so none was compared.", "r²SCAN puts grey tin, the reference for Sn, about 0.1 eV per atom too far below white tin, the metal (against the real difference in Mehl et al., arXiv:2010.07168). So a metal's formation energy can be about 0.1 eV too high for each Sn atom, as our fit to measured intermetallics also finds, with a wide scatter. That changes its energy above the hull only where elemental Sn is a competing phase."], "structure": {"cell": {"a": 3.265, "c": 14.03}, "sites": [["Hf", "1a", 0, 0, 0], ["Nb", "1a", 0, 0, 0.3359], ["Nb", "1b", "1/3", "2/3", 0.4982], ["Nb", "1b", "1/3", "2/3", 0.827], ["Sn", "1a", 0, 0, 0.6629], ["Sn", "1b", "1/3", "2/3", 0.1718], ["C", "1c", "2/3", "1/3", 0.417], ["C", "1c", "2/3", "1/3", 0.9123]], "relaxed_in": "r²SCAN", "before_relaxation": {"source": "a calculated one from the Open Quantum Materials Database", "space_group": "P3m1", "cell": {"a": 3.274, "c": 14.131}, "sites": [["Hf", "1a", 0, 0, 0], ["Nb", "1a", 0, 0, 0.3351], ["Nb", "1b", "1/3", "2/3", 0.4979], ["Nb", "1b", "1/3", "2/3", 0.8279], ["Sn", "1a", 0, 0, 0.6631], ["Sn", "1b", "1/3", "2/3", 0.1716], ["C", "1c", "2/3", "1/3", 0.4164], ["C", "1c", "2/3", "1/3", 0.9131]]}}, "values": {"formation_energy_eV_per_atom": -0.566, "energy_above_hull_meV_per_atom": 9, "cohesive_energy_eV_per_atom": 6.49, "band_gap_eV": 0.0, "states_at_fermi_level_per_eV_per_atom": 0.51, "unenhanced_sommerfeld_coefficient_mJ_per_K2_per_mol_of_atoms": 1.19, "density_g_per_cm3": 9.21, "volume_Å3_per_atom": 16.19, "magnetic_order": "none", "formation_energy_with_spin_orbit_eV_per_atom": -0.567, "band_gap_with_spin_orbit_eV": 0.0, "states_at_fermi_level_with_spin_orbit_per_eV_per_atom": 0.5, "dimensions_of_bonding": 3, "is_polar": true, "nearest_neighbours_Å": {"Nb–C": 2.2, "Hf–C": 2.25, "Nb–Sn": 2.98}, "neighbours": {"Hf": "3 C at 2.25 Å, 3 Sn at 3.06 Å, 3 Nb at 3.07 Å and 6 Hf at 3.27 Å", "Nb1 and Nb2": "3 C at 2.20 Å, 9 Nb at 2.96 to 3.27 Å and 3 Sn at 2.98 Å", "Nb3": "3 C at 2.23 Å, 3 Sn at 2.98 Å, 3 Hf at 3.07 Å and 6 Nb at 3.27 Å", "Sn1": "6 Nb at 2.98 Å and 6 Sn at 3.27 Å [anticuboctahedron]", "Sn2": "3 Nb at 2.98 Å, 3 Hf at 3.06 Å and 6 Sn at 3.27 Å [anticuboctahedron]", "C1": "6 Nb at 2.20 Å [CNb₆ octahedron, angles 84 to 96°]", "C2": "3 Nb at 2.23 Å and 3 Hf at 2.25 Å [CNb₃Hf₃ octahedron, angles 87 to 94°]"}, "lowest_mixture_of_other_formulas": [{"formula": "Nb2SnC", "space_group": "P6_3/mmc", "share_of_atoms": 0.682, "formation_energy_eV_per_atom": -0.486, "structure_is_from": "the Materials Project"}, {"formula": "Hf3SnC2", "space_group": "P6_3/mmc", "share_of_atoms": 0.239, "formation_energy_eV_per_atom": -0.948, "structure_is_by_analogy": true}, {"formula": "HfNb6Sn6", "space_group": "P6/mmm", "share_of_atoms": 0.074, "formation_energy_eV_per_atom": -0.242, "structure_is_by_analogy": true}, {"formula": "Sn", "share_of_atoms": 0.006}], "energy_above_that_mixture_meV_per_atom": 9}, "notes_on_the_results": {"notes": ["Through its 3 C, Hf shares edges with 3 Nb, and corners with 6 Hf (Hf–C–Hf 93°) and 3 Nb. Through their 3 C, Nb1 and Nb2 each share edges with 3 Nb, and corners with 9 Nb (Nb–C–Nb 96 to 180°). Through its 3 C, Nb3 shares edges with 3 Hf, and corners with 3 Hf and 6 Nb (Nb–C–Nb 94°). That count leaves out Sn.", "The formation energy is relative to hcp Hf, bcc Nb, grey Sn and graphite.", "No lower state came from starting with parallel or opposed spins."]}, "run_times": {"relaxation_and_ground_state": ["The learned potential PET-MAD, first guess at the structure, which DFT may not use (8 atoms): 12 s on 4 vCPUs (AMD EPYC).", "r²SCAN single point, 7 runs: from 12 s (8 atoms, 98 k-points, spin-polarised) to 45 s (16 atoms, 144 k-points, spin-polarised, light settings) on 4 vCPUs (AMD EPYC), summing to 2.8 min.", "r²SCAN single point, 2 runs (16 atoms, 144 k-points, spin-polarised, light settings): 22 to 23 s each on 16 vCPUs (AMD EPYC).", "r²SCAN relaxation (8 atoms, 288 k-points, 5 steps): 25 s on 4 vCPUs (AMD EPYC).", "r²SCAN relaxation (8 atoms, 900 k-points, 4 steps): 19 s on 16 vCPUs (AMD EPYC).", "r²SCAN single point with band energies (8 atoms, 432 k-points, bands at 221 k-points): 10 s on 16 vCPUs (AMD EPYC).", "r²SCAN single point with density of states (8 atoms, 162 k-points, 1,296-point k-mesh for the density of states): 26 s on 4 vCPUs (AMD EPYC).", "r²SCAN+SOC single point with density of states (8 atoms, 162 k-points, 1,296-point k-mesh for the density of states): 25 s on 16 vCPUs (AMD EPYC).", "Together these used 42 vCPU-minutes."]}}